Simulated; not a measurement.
{"subject": "Segregation of Nb to the coincidence interface of Rh(111) with Ta-terminated WC-type TaN(0001)", "series": ["Guests at the coincidence interface of Rh(111) with Ta-terminated WC-type TaN(0001), in which the guest changes", "Nb at the interfaces of Rh (fcc), in which the other material or the faces that meet changes"], "method": "Plane-wave PAW r²SCAN, at a cutoff of 510 eV, with no spin–orbit coupling, zero-point energy or entropy. The periodic cell has 187 sites and one guest for every 1.00 nm² of the interface, 10.7 Å from its images. Its size is fixed, and its second interface, whose atoms are held, is 13.3 Å away across the Rh. The learned potential PET-MAD proposed forms at the interface from 27 starts. r²SCAN relaxed 7 of those forms, mostly the likeliest to be lowest. The perfect crystal, in a cell of 108 sites, was searched likewise. The starts had the guest both on sites and in holes, and an atom that it replaces goes to the perfect crystal. A guest beside a vacancy wasn't tried, and a large one may lie lower there. Nor was it tried on the sites of the TaN or inside that, where it may lie lower. Relaxations ran to 0.015 eV/Å, looser than the program's default, on 4 k-points with a Gaussian smearing of 0.25 eV. Each energy is a single point on 25 k-points, at a smearing of 0.15 eV, with a search for lower electronic states, extrapolated to no smearing. In those the program solves a few k-points and interpolates to the rest, which isn't its default, and the search's trials take a coarser mesh. The other cells' meshes are about as dense. The other methods are such single points on r²SCAN's lowest structures, scaled to their own volume of Rh: PBEsol (480 eV, lengths × 0.9943) and RPBE (480 eV, lengths × 1.0142). Neighbours are an element's atoms up to 1.25 times as far as its nearest. A segregation energy is a form's energy less that of the guest's lowest form in the perfect crystal, so a negative one means that the interface binds it. Whether the guest would dissolve or precipitate isn't tested.", "known_errors": "In our tests on 6 cases at interfaces, twice the area moved the lowest segregation energy by 0.04 eV on average (8% of the mean size, and at most 0.11 eV), and the change in the work of separation by 0.07 eV on average (8% of the mean size, and at most 0.18 eV). Harder searches on other potentials found a form over 0.05 eV lower, in the bulk or at the interface, in none of 20 random cases, and on the faces in 4 of 20. None of those tests had a compound wire or SiO2. ", "lab_check": "Too few measurements could be compared to pass or fail our segregation energies at interfaces. Against the only one, a loosely measured enthalpy at Al's interface with Al₂O₃, r²SCAN bound the guest too weakly, by 57% of the measured size.", "clean_interface": {"method": "r²SCAN", "surface_cells_of_wire_and_partner": [16, 13], "angle_between_their_shortest_lattice_vectors_deg": 13.9, "wire_strain_percent": 0, "partner_principal_strains_percent": [1.5, 1.5], "wire_thickness_A": 13.3, "partner_thickness_A": 10.9, "wire_atoms_in_a_full_layer": 16, "wire_atoms_added_at_the_interface": 0, "wires_outer_layers": [{"atoms": 16, "spacing_from_the_partners_first_layer_A": 2.23}], "pairs_across_the_interface": {"Rh-N": {"shortest_A": 3.6}, "Rh-Ta": {"shortest_A": 2.46, "within_3.74_A": {"pairs_per_nm2": 54.0, "mean_A": 2.97}}}, "work_of_separation_J_m2": 5.8, "work_of_parting_one_layer_within_the_wire_J_m2": 3.48, "found_by": "learned potentials' searches over translations and the number of the wire's atoms, with the lowest forms relaxed in r²SCAN. The orientation and termination were chosen, and the interface was kept sharp."}, "in_the_perfect_crystal": [{"form": "in place of Rh", "r²SCAN": {"site_without_the_guest": {"neighbours": "12 Rh at a mean 2.69 Å", "Voronoi_volume_A3": 13.7}, "guest_to_neighbours_A": {"Rh": [2.69, 2.69, 2.69, 2.69, 2.69, 2.69, 2.69, 2.69, 2.69, 2.69, 2.69, 2.69]}, "guest_Voronoi_volume_A3": 13.8, "largest_move_of_the_host_A": 0.03, "guest_Bader_charge_e": 1.52, "guest_Hirshfeld_moment_muB": 0.0}, "PBEsol": {"guest_Hirshfeld_moment_muB": 0.0}, "RPBE": {"guest_Hirshfeld_moment_muB": 0.0}}], "at_the_interface": [{"form": "in place of Rh, 3.4 Å from the plane", "such_places_per_nm2": 1.0, "r²SCAN": {"site_without_the_guest": {"neighbours": "12 Rh at a mean 2.70 Å", "Voronoi_volume_A3": 13.9}, "guest_to_neighbours_A": {"Rh": [2.66, 2.67, 2.67, 2.68, 2.68, 2.68, 2.71, 2.71, 2.71, 2.75, 2.75, 2.75]}, "guest_Voronoi_volume_A3": 13.9, "largest_move_of_the_host_A": 0.04, "guest_Bader_charge_e": 1.49, "guest_Hirshfeld_moment_muB": 0.0, "segregation_energy_eV": 0.18}, "PBEsol": {"guest_Hirshfeld_moment_muB": 0.0}, "RPBE": {"guest_Hirshfeld_moment_muB": 0.0}}, {"form": "in place of Rh, 3.4 Å from the plane", "such_places_per_nm2": 3.0, "r²SCAN": {"site_without_the_guest": {"neighbours": "12 Rh at a mean 2.70 Å", "Voronoi_volume_A3": 13.9}, "guest_to_neighbours_A": {"Rh": [2.65, 2.66, 2.66, 2.67, 2.68, 2.69, 2.7, 2.71, 2.72, 2.73, 2.75, 2.85]}, "guest_Voronoi_volume_A3": 14.0, "largest_move_of_the_host_A": 0.07, "guest_Bader_charge_e": 1.48, "guest_Hirshfeld_moment_muB": 0.0, "segregation_energy_eV": 0.23}}, {"form": "in place of Rh, 3.3 Å from the plane", "such_places_per_nm2": 3.0, "r²SCAN": {"site_without_the_guest": {"neighbours": "12 Rh at a mean 2.71 Å", "Voronoi_volume_A3": 14.1}, "guest_to_neighbours_A": {"Rh": [2.64, 2.66, 2.69, 2.69, 2.69, 2.71, 2.71, 2.72, 2.74, 2.74, 2.78, 2.82]}, "guest_Voronoi_volume_A3": 14.2, "largest_move_of_the_host_A": 0.04, "guest_Bader_charge_e": 1.48, "guest_Hirshfeld_moment_muB": 0.0, "segregation_energy_eV": 0.23}}, {"form": "in place of Rh, 3.4 Å from the plane", "such_places_per_nm2": 3.0, "r²SCAN": {"site_without_the_guest": {"neighbours": "12 Rh at a mean 2.71 Å", "Voronoi_volume_A3": 14.0}, "guest_to_neighbours_A": {"Rh": [2.64, 2.66, 2.68, 2.68, 2.68, 2.69, 2.69, 2.7, 2.72, 2.72, 2.79, 2.85]}, "guest_Voronoi_volume_A3": 14.0, "largest_move_of_the_host_A": 0.04, "guest_Bader_charge_e": 1.48, "guest_Hirshfeld_moment_muB": 0.0, "segregation_energy_eV": 0.23}}, {"form": "in place of Rh, 3.4 Å from the plane", "such_places_per_nm2": 3.0, "r²SCAN": {"site_without_the_guest": {"neighbours": "12 Rh at a mean 2.71 Å", "Voronoi_volume_A3": 14.0}, "guest_to_neighbours_A": {"Rh": [2.67, 2.67, 2.67, 2.67, 2.68, 2.68, 2.72, 2.72, 2.73, 2.73, 2.75, 2.81]}, "guest_Voronoi_volume_A3": 14.0, "largest_move_of_the_host_A": 0.07, "guest_Bader_charge_e": 1.48, "guest_Hirshfeld_moment_muB": 0.0, "segregation_energy_eV": 0.27}}, {"form": "in place of Rh, 3.4 Å from the plane (the tightest site)", "such_places_per_nm2": 3.0, "r²SCAN": {"site_without_the_guest": {"neighbours": "12 Rh at a mean 2.69 Å", "Voronoi_volume_A3": 13.7}, "guest_to_neighbours_A": {"Rh": [2.62, 2.64, 2.66, 2.66, 2.68, 2.69, 2.69, 2.71, 2.72, 2.73, 2.74, 2.77]}, "guest_Voronoi_volume_A3": 13.8, "largest_move_of_the_host_A": 0.06, "guest_Bader_charge_e": 1.48, "guest_Hirshfeld_moment_muB": 0.0, "segregation_energy_eV": 0.34}}, {"form": "in place of Rh, 1.1 Å from the plane (the roomiest site)", "such_places_per_nm2": 3.0, "r²SCAN": {"site_without_the_guest": {"neighbours": "2 Ta at a mean 2.77 Å and 9 Rh at a mean 2.71 Å", "Voronoi_volume_A3": 14.5}, "guest_to_neighbours_A": {"Rh": [2.52, 2.59, 2.6, 2.64, 2.64, 2.65, 2.72, 2.76, 2.89], "Ta": [2.75, 3.21, 3.27]}, "guest_Voronoi_volume_A3": 14.5, "largest_move_of_the_host_A": 0.18, "guest_Bader_charge_e": 1.26, "guest_Hirshfeld_moment_muB": 0.0, "segregation_energy_eV": 1.33}}], "lowest_form": {"segregation_energy_eV": {"r²SCAN": 0.18, "PBEsol": 0.12, "RPBE": 0.14}, "agreement": "The methods agree on the sign. In r²SCAN, PBEsol and RPBE the guest prefers the bulk. They span 0.06 eV, or 33% of the largest."}, "cohesion": {"method": "The cell is parted between its two materials by 13 Å of vacuum, with a dipole correction, and relaxed. The change in the work of separation is the guest's energy on the faces less that in its lowest form at the interface (Rice and Wang's measure), so a positive one strengthens it and a negative one embrittles it. This is ideal brittle parting, with no plasticity, and it matters only as far as the guest gathers there. r²SCAN relaxed 4 of the potential's forms on the faces. The two materials stay joined at the cell's second interface.", "lab_check": "This sort missed its lab check, of the sign of a guest's effect on adhesion. With the guest in the lowest form that counted on either face, r²SCAN (in some cases r²SCAN+rVV10) had the right sign in 12 of 13 cases where it lowers a measured adhesion, and in 6 of 11 where it raises one (3 of 11 before we found values on oxides' faces unsound, and stopped counting them). With the guest kept on the wire's face those were 9 of 13 and 9 of 11. Most of the measurements are loose, and a bare face can be far more reactive than a real one.", "doubts": ["Some of these results are doubtful; see the notes after them."], "with_the_guest_on_the_face_of_the_wire": {"form": "in place of Rh, 2.1 Å beneath the outermost plane of the face of Rh", "r²SCAN": {"site_without_the_guest": {"neighbours": "12 Rh at a mean 2.68 Å", "Voronoi_volume_A3": 13.6}, "guest_to_neighbours_A": {"Rh": [2.61, 2.61, 2.62, 2.68, 2.68, 2.68, 2.68, 2.68, 2.68, 2.75, 2.76, 2.76]}, "guest_Voronoi_volume_A3": 13.6, "largest_move_of_the_host_A": 0.05, "guest_Bader_charge_e": 1.54, "guest_Hirshfeld_moment_muB": 0.02, "change_in_work_function_eV": -0.04, "segregation_energy_eV": -0.31}, "PBEsol": {"guest_Hirshfeld_moment_muB": 0.0}, "RPBE": {"guest_Hirshfeld_moment_muB": 0.0}, "change_in_work_of_separation_eV_per_guest": {"r²SCAN": -0.49, "PBEsol": -0.41, "RPBE": -0.43}}, "with_the_guest_on_the_face_of_the_other_material": {"form": "added, 2.0 Å beyond the outermost plane of the face of TaN", "r²SCAN": {"guest_to_neighbours_A": {"Ta": [2.7, 2.7, 2.7]}, "largest_move_of_the_host_A": 0.04, "guest_Bader_charge_e": -0.18, "guest_Hirshfeld_moment_muB": 1.74, "change_in_work_function_eV": -0.91}, "PBEsol": {"guest_Hirshfeld_moment_muB": 0.97}, "RPBE": {"guest_Hirshfeld_moment_muB": 1.31}}, "notes_on_the_results": {"doubts": ["In r²SCAN, on the faces, the cell without the guest is magnetic, which may be an artefact.", "The clean Rh parts more easily within itself, so this isn't where the joint would break, and its own atoms may also gain by staying on the other face."]}}, "structure": {"about": "The lowest form at the interface, relaxed in r²SCAN, in Å, from the guest outwards. The interface is normal to z.", "cell": [[10.749, 0.0, 0.0], [-5.375, 9.309, 0.0], [-5.375, 3.103, 24.189]], "atoms": "Nb 0.00 0.00 0.00; Rh 2.66 0.04 -0.03; Rh -1.29 -2.33 -0.03; Rh -1.37 2.29 -0.03; Rh -2.68 -0.04 -0.05; Rh 1.30 2.35 -0.05; Rh 1.38 -2.30 -0.05; Rh 1.33 0.78 -2.22; Rh 0.01 -1.54 -2.22; Rh -1.35 0.76 -2.22; Rh 1.37 -0.75 2.27; Rh -1.33 -0.81 2.27; Rh -0.03 1.55 2.27; Rh -0.02 3.11 -2.22; Rh 2.71 -1.54 -2.22; Rh 0.14 -3.13 2.20; Rh -2.69 -1.58 -2.22; Rh -2.78 1.45 2.20; Rh 2.65 1.68 2.20; Ta 0.00 0.00 4.44; Rh -1.28 3.81 2.26; Rh -2.66 -3.01 2.25; Rh 3.94 -0.79 2.25; Rh 3.99 2.37 -0.11; Rh 0.05 -4.64 -0.11; Rh -4.04 2.27 -0.11; Rh -4.03 -2.32 0.00; Rh 4.03 -2.32 0.00; Rh 0.00 4.65 0.00; Rh -1.35 -0.78 -4.39; Rh 1.35 -0.78 -4.39; Rh 0.00 1.56 -4.39; Rh 2.67 3.11 -2.26; Rh 1.36 -3.87 -2.26; Rh -4.03 0.76 -2.26; Rh -2.69 3.10 -2.26; Rh 4.03 0.78 -2.26; Rh -1.34 -3.88 -2.26; Rh -4.18 -0.76 2.27; Rh 1.43 4.00 2.27; Rh 2.75 -3.24 2.27; Rh -2.68 -4.62 -0.05; Rh 5.34 -0.01 -0.05; Rh -2.66 4.63 -0.05; Ta 0.79 2.87 4.46; Ta 2.09 -2.12 4.46; Ta -2.88 -0.75 4.46; Ta 2.95 0.67 4.44; Ta -2.06 2.22 4.44; Ta -0.89 -2.90 4.44; Rh -2.69 1.58 -4.45; Rh -0.02 -3.12 -4.45; Rh 2.72 1.54 -4.45; Rh -3.99 3.78 2.05; Rh 4.04 -3.87 -2.21; Rh 5.38 -1.56 -2.21; Rh 1.34 3.87 -4.43; Rh -4.02 -0.78 -4.43; Rh 2.69 -3.10 -4.43; Rh -1.34 3.90 -4.43; Rh -2.71 -3.11 -4.43; Rh 4.05 -0.79 -4.43; Rh -5.48 1.57 2.05; N 1.25 1.18 5.90; N -1.65 0.49 5.91; N 0.40 -1.68 5.90; Rh 0.00 0.00 -6.52; Rh -5.37 3.10 -2.27; Rh 5.38 -3.10 2.35; Ta -4.88 1.41 4.43; N -0.82 3.36 5.94; N 3.32 -0.97 5.94; N -2.50 -2.40 5.94; Ta -1.25 5.07 4.48; Ta 5.02 -1.45 4.48; Ta -3.76 -3.62 4.48; Rh 1.29 -2.34 -6.60; Rh -2.66 0.05 -6.60; Rh 1.38 2.28 -6.60; Rh -5.36 1.55 -4.44; Rh -1.33 2.39 -6.59; Rh -1.40 -2.35 -6.59; Rh 2.74 -0.04 -6.59; Rh -4.03 3.89 -4.44; Ta 0.00 0.00 7.32; N -3.71 2.65 5.90; N 2.05 4.04 5.94; N -4.53 -0.25 5.94; N 2.47 -3.80 5.94; Ta -4.16 4.37 4.43; Rh 5.38 -3.10 -4.44; Ta 0.83 2.86 7.33; Ta -2.07 2.16 7.33; Ta 2.90 0.71 7.33; Ta -2.89 -0.71 7.33; Ta 2.06 -2.15 7.33; Ta -0.84 -2.87 7.33; Rh -6.65 3.97 2.05; Rh 6.71 -3.88 -2.21; Rh 4.03 -2.34 -6.64; Rh -4.02 2.36 -6.64; Rh -0.03 -4.67 -6.64; Rh 4.06 2.30 -6.64; Rh 2.66 -4.63 -6.63; Rh 5.42 0.01 -6.63; N 5.37 -3.10 5.96; Rh -1.24 0.86 -8.72; Rh 1.37 0.64 -8.72; Rh -0.13 -1.51 -8.72; N 1.24 1.19 8.77; N -1.65 0.48 8.77; N 0.41 -1.67 8.77; Rh -6.73 3.87 -4.44; Ta -4.95 1.43 7.33; Ta -1.24 5.01 7.35; Ta 4.97 -1.43 7.35; Ta -3.72 -3.59 7.35; N -6.60 1.89 5.91; Ta -7.09 3.52 4.43; Rh 0.14 3.11 -8.86; Rh 2.62 -1.68 -8.86; Rh -2.76 -1.44 -8.86; N -0.83 3.34 8.77; N 3.31 -0.96 8.77; N -2.48 -2.39 8.77; Ta -4.14 4.30 7.33; N -5.81 4.77 5.91; Rh 6.71 -2.32 -6.64; Rh 5.39 -4.66 -6.64; Rh 2.72 2.92 -8.93; Rh -3.90 0.89 -8.93; Rh 1.17 -3.82 -8.93; Rh -2.62 3.23 -8.91; Rh 4.11 0.65 -8.91; Rh -1.49 -3.89 -8.91; N -4.54 -0.23 8.77; N -3.72 2.63 8.77; Ta 0.00 0.00 10.21; Rh 5.36 -1.60 -8.91; Rh 4.08 -3.87 -8.91; Ta 0.83 2.86 10.21; Ta 2.06 -2.15 10.21; Ta -2.89 -0.71 10.21; Ta -2.07 2.16 10.21; Ta 2.90 0.71 10.21; Ta -0.84 -2.87 10.21; N 5.37 -3.11 8.77; N -2.91 5.49 8.77; Ta -7.03 3.57 7.33; Rh -5.38 3.10 -8.98; N -6.61 1.90 8.77; Ta 1.22 1.28 -11.09; Ta -1.72 0.42 -11.09; Ta 0.50 -1.70 -11.09; Ta -1.24 5.01 10.20; Ta -4.95 1.43 10.21; Rh 8.06 -4.70 -6.63; N -5.79 4.77 8.77; Ta 3.32 -0.88 -11.10; N 1.25 1.18 11.63; N -1.65 0.49 11.63; N 0.40 -1.68 11.63; Rh 6.69 -3.85 -8.91; Ta -5.78 -1.43 10.20; Ta -4.14 4.30 10.21; Ta 2.51 -3.86 -11.10; Ta -3.77 2.58 -11.12; Ta 4.12 1.97 -11.12; Ta -0.36 -4.56 -11.12; N -0.82 3.36 11.60; N 3.32 -0.97 11.60; N -2.50 -2.40 11.60; N -4.53 -0.25 11.61; N -3.71 2.65 11.64; Ta 6.16 -0.25 -11.10; Ta 5.37 -3.11 -11.11; Ta -7.03 3.57 10.21; N -8.68 4.04 8.77; N 5.37 -3.11 11.59; N -2.90 5.51 11.61; Ta 4.48 -6.00 -11.10; N -6.59 1.89 11.64; N -5.82 4.76 11.64; Ta 8.33 -2.44 -11.10; Ta 7.46 -5.21 -11.10; Ta -9.10 5.72 10.20; N -8.70 4.04 11.61"}, "run_times": ["relaxations with the learned potential PET-MAD, which propose the guest's sites, 3 runs (108 to 187 atoms): 122 to 178 s each on 16 vCPUs (AMD EPYC, Intel Xeon).", "r²SCAN relaxation, 4 runs (108 to 109 atoms): 135 to 426 s each on 8 vCPUs (AMD EPYC, Intel Xeon).", "r²SCAN single point, with a search for lower electronic states, in the DFT code, 3 runs (108 to 187 atoms): 35 to 117 s each on one H200.", "r²SCAN single point, with a search for lower electronic states, in the DFT code, 8 runs (108 to 187 atoms): 348 to 5,438 s each on 16 vCPUs (AMD EPYC, Intel Xeon).", "PBEsol stresses of the perfect crystal, for its lattice, in the DFT code (1 atoms): 6 s on 16 vCPUs (AMD EPYC).", "PBEsol single point, with a search for lower electronic states, in the DFT code (108 atoms): 147 s on 16 vCPUs (Intel Xeon).", "PBEsol single point, with a search for lower electronic states, in the DFT code, 5 runs (108 to 188 atoms): 25 to 62 s each on one H100.", "RPBE stresses of the perfect crystal, for its lattice, in the DFT code (1 atoms): 5 s on 16 vCPUs (AMD EPYC).", "RPBE single point, with a search for lower electronic states, in the DFT code (108 atoms): 541 s on 16 vCPUs (Intel Xeon).", "RPBE single point, with a search for lower electronic states, in the DFT code, 3 runs (108 to 187 atoms): 24 to 68 s each on one H200.", "r²SCAN relaxation, 2 runs (187 atoms): 17 to 68 s each on one H200.", "r²SCAN relaxation, 8 runs (187 atoms): 374 to 784 s each on 16 vCPUs (AMD EPYC, AMD EPYC 9755, Intel Xeon, Intel Xeon 6975P-C).", "PBEsol single point, with a search for lower electronic states, in the DFT code, 2 runs (187 atoms): 43 to 46 s each on one H200.", "RPBE single point, with a search for lower electronic states, in the DFT code, 4 runs (187 to 188 atoms): 57 to 68 s each on one H100.", "r²SCAN relaxation, 5 runs (187 to 188 atoms): 73 to 134 s each on one H100.", "r²SCAN single point, with a search for lower electronic states, in the DFT code, 3 runs (187 to 188 atoms): 134 to 203 s each on one H100."]}